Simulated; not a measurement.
{"formula": "K3GeO3(NH2)", "space_group": "P-1", "property": "surface energy and band edges", "of": {"face": "(0 1 1)", "termination": "H, with K at 0.62 Å beneath it as cut"}, "method": {"name": "r²SCAN on a slab, with HSE06 for the band edges that are marked so", "program": "dft", "known_error": "In our tests on ten faces, ionisation energies were on average 0.4 eV off in HSE06 and 0.8 in r²SCAN, and up to 1.1 and 1.7 too low (MgO), and seven faces' affinities 0.3 and 0.4 eV off on average, and up to 0.9 and 1.2; the surface energy is untested."}, "notes": ["The cut isn't flat, but goes round some atoms.", "The cut breaks 12.2 K–O (2.71 to 3.02 Å) bonds per nm², besides 6.1 K–N (3.34 to 3.39 Å) contacts and 3.1 H···O (2.31 Å) hydrogen bonds, for the two new faces together.", "The slab is bare and stoichiometric. A learned potential (PET-OMat) chose its cut and starting positions, from which r²SCAN relaxed it, with its middle held. A reconstruction may have been missed.", "The remaining notes are on the crystal's structure and ground state.", "The gap in r²SCAN is typically 20 to 30% too narrow, by our tests."], "values": {"surface_energy_J_per_m2": 0.3, "ionisation_energy_eV": 3.81, "electron_affinity_eV": -0.16, "ionisation_energy_hse06_eV": 4.57, "electron_affinity_hse06_eV": -0.44, "tensile_surface_stress_averaged_over_directions_N_per_m": 0.6, "outer_atoms_move_out_from_slab_middle_A": {"H": -0.03}}, "structure": {"cell": {"a": 6.36, "b": 6.663, "c": 7.18, "alpha": 96.88, "beta": 102.04, "gamma": 91.74}, "sites": [["K", "2i", 0.1522, 0.1969, 0.4831], ["K", "2i", 0.2176, 0.5216, 0.8702], ["K", "2i", 0.2638, 0.0889, 0.0285], ["Ge", "2i", 0.2904, 0.7039, 0.3076], ["O", "2i", 0.0676, 0.8477, 0.2386], ["O", "2i", 0.2237, 0.4442, 0.2418], ["O", "2i", 0.4951, 0.2192, 0.7925], ["N", "2i", 0.356, 0.7486, 0.5821], ["H", "2i", 0.4019, 0.8976, 0.6318], ["H", "2i", 0.4866, 0.6686, 0.6344]], "relaxed_in": "r²SCAN", "starting_structure": "a calculated one from the Materials Project", "slab": {"atoms": 100, "thickness_A": 22.6, "surface_cell": {"a": 6.36, "b": 10.36, "gamma": 82.8}}}, "ground_state": {"method": "r²SCAN", "program": "dft", "energy_above_hull_meV_per_atom": 0, "magnetic_order": "none"}, "notes_on_the_results": {"notes": ["The slab's lowest empty level lies 0.6 eV below the crystal's conduction band. It isn't counted as a state of the face, since it is bound by under 0.7 eV, if at all, and so probably spreads into the vacuum."]}, "run_times": {"this_property": ["The learned potential PET-OMat, first guess at the structure, which DFT may not use (20 atoms): 11 s on 4 vCPUs (AMD EPYC).", "The learned potential PET-OMat, screening and relaxations of candidate slabs, 3 runs (at most 128 atoms): from 2.2 min (1 face) to 14 min (18 faces) on 16 vCPUs, summing to 19 min.", "r²SCAN relaxation in a fixed cell, 6 runs (cell with vacuum): from 23 s (60 atoms, 9 k-points, 4 steps) to 43 s (60 atoms, 9 k-points, 6 steps) on 16 vCPUs, summing to 3.2 min.", "r²SCAN single point, 8 runs: from 8 s (20 atoms, 4×4×4 k-mesh) to 44 s (100 atoms, 8 k-points, cell with vacuum) on 16 vCPUs, summing to 2.6 min.", "r²SCAN single point, 4 runs: from 15 s (20 atoms, 48 k-points) to 23 s (40 atoms, 4 k-points, cell with vacuum) on 4 vCPUs (AMD EPYC), summing to 77 s.", "r²SCAN single point with band energies, 3 runs (cell with vacuum): from 26 s (60 atoms, 12 k-points, bands at 20 k-points) to 82 s (100 atoms, 8 k-points, bands at 17 k-points) on 16 vCPUs, summing to 2.6 min.", "r²SCAN single point with band energies, 2 runs (20 atoms, bands at 1 k-point): 8 s (18 k-points) and 10 s (24 k-points) on 4 vCPUs (AMD EPYC).", "HSE06 single point with band energies (20 atoms, 18 k-points, bands at 1 k-point): 11 s on 16 vCPUs (AMD EPYC).", "HSE06 single point, 3 runs (4 k-points, cell with vacuum): from 22 s to 86 s (both of those: 40 atoms) on 16 vCPUs (AMD EPYC), summing to 2.8 min.", "Together these used 8.2 vCPU-hours.", "These runs were for 3 cuts of its faces together."]}}